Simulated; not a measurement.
{"formula": "NaAg5Cl8", "space_group": "I-4", "property": "electric field gradients and quadrupole couplings", "method": {"name": "r²SCAN+rVV10", "program": "dft", "known_error": "In our tests on 74 crystals, 83 quadrupole couplings of various elements lay typically 10% from the measured ones, and within 25% four times in five, though small ones can be far off."}, "notes": ["The gradients are for atoms at rest. Vzz is the tensor's principal value of largest size. A coupling is the size of eQVzz/h, for the isotope's tabulated quadrupole moment Q (Stone, IAEA, INDC(NDS)-0833, 2021). A site's number counts its element's sites in the structure's order."], "caution": "Some of these results are doubtful; see the notes after them.", "structure": {"cell": {"a": 8.662, "c": 7.938}, "sites": [["Na", "2a", 0, 0, 0], ["Ag", "2c", 0, 0.5, 0.25], ["Ag", "8g", 0.1998, 0.2534, 0.6249], ["Cl", "8g", 0.0364, 0.2112, 0.3414], ["Cl", "8g", 0.0435, 0.2922, 0.9079]], "relaxed_in": "r²SCAN+rVV10", "starting_structure": "a calculated one from the Alexandria database"}, "values": {"sites": {"Na": {"Vzz_1e21_V_per_m2": 1.14, "asymmetry": 0.0, "isotope": "23Na", "quadrupole_coupling_size_MHz": 2.87, "highest_NQR_line_MHz": 1.44}, "Ag1": {"Vzz_1e21_V_per_m2": 5.23, "asymmetry": 0.0}, "Ag2": {"Vzz_1e21_V_per_m2": 1.7, "asymmetry": 0.78}, "Cl1": {"Vzz_1e21_V_per_m2": 8.95, "asymmetry": 0.37, "Vzz_axis": "at right angles to c (towards a neighbouring Ag)", "isotope": "35Cl", "quadrupole_coupling_size_MHz": 17.7, "highest_NQR_line_MHz": 9.04}, "Cl2": {"Vzz_1e21_V_per_m2": 11.6, "asymmetry": 0.77, "Vzz_axis": "at right angles to c (towards a neighbouring Ag)", "isotope": "35Cl", "quadrupole_coupling_size_MHz": 22.9, "highest_NQR_line_MHz": 12.5}}}, "ground_state": {"method": "r²SCAN+rVV10", "program": "dft", "energy_above_hull_meV_per_atom": 28, "magnetic_order": "none"}, "notes_on_the_results": {"notes": ["By Löwdin's projections, Cl1's p orbital along the axis of Vzz holds 1.76 electrons, and the two across it 1.89 each on average; Cl2's p orbital along the axis of Vzz holds 1.75 electrons, and the two across it 1.91 each on average. These counts move charge from anions to cations, so they compare only between sites with like neighbours, and to about 0.03 electron. In our tests an imbalance of under 0.2 electron followed the gradient poorly.", "At Na, Ag1 and Ag2, a coarser mesh of k-points may change the gradient by up to a quarter, or by 0.04 × 10²¹ V/m² where it is small.", "The remaining notes are on the crystal's structure and ground state.", "The crystal's relaxation moved far from the starting structure.", "The ground state's Fermi level lies about 0.3 eV below a gap of about 2.6 eV, with 2 holes between them for every 14 atoms.", "By the formula's charges, there are holes on its Ag or its anions, which r²SCAN+rVV10 may spread too far. So the real crystal may have moments or a gap, as most other salts with such holes do in our calculations."]}, "run_times": {"this_property": ["r²SCAN+rVV10 single point with electric field gradients, 2 runs (14 atoms): 22 s (288 k-points) and 37 s (9×9×9 k-mesh) on 16 vCPUs (Intel Xeon).", "r²SCAN+rVV10 single point (14 atoms, 288 k-points): 20 s on 16 vCPUs (Intel Xeon).", "Together these used 21 vCPU-minutes."]}}